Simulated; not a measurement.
{"formula": "K2B6H6", "space_group": "Fm-3m", "property": "Seebeck coefficient against doping and temperature", "of": {"carriers": "holes"}, "method": {"name": "Boltzmann equation at a constant relaxation time, on r²SCAN's bands with spin–orbit coupling", "program": "The DFT code and BoltzTraP2 26.3.1", "known_error": "In our only tests with gaps over 1 eV in r²SCAN, on three oxides and TiCoSb, whose gaps reach 2.2 eV, it fell short of all 14 measured coefficients, typically by a third."}, "notes": ["BoltzTraP2 interpolated the bands from 88 k-points that symmetry leaves distinct, and misses further points near the edges by about 2 meV.", "Each mass is that of one parabolic band with as many holes and the same conductivity or Seebeck coefficient.", "While one sign of carrier conducts, the coefficient depends on how the relaxation time changes with energy, and not on its length. The second set of values has scattering in proportion to the density of states, which in doped crystals missed measurements by more, nearly always falling short, and sometimes had the wrong sign.", "Doping only moves the Fermi level in the static crystal's bands, which is crude at 10²¹ per cm³. Phonon drag and polarons are left out, and whether the crystal can be so doped or so heated isn't calculated.", "The remaining notes are on the crystal's structure and ground state.", "The gap in r²SCAN is typically 20 to 30% too narrow, by our tests."], "caution": "Some of these results are doubtful; see the notes after them.", "structure": {"cell": {"a": 8.782}, "sites": [["K", "8c", 0.25, 0.25, 0.25], ["B", "24e", 0.1387, 0, 0], ["H", "24e", 0.2755, 0, 0]], "relaxed_in": "r²SCAN", "starting_structure": "a measured one from the Crystallography Open Database"}, "values": {"net_doping_per_cm3": [1e+18, 1e+19, 1e+20, 1e+21], "seebeck_coefficient_microvolt_per_K": {"300 K": [814, 615, 417, 219], "600 K": [862, 664, 466, 267], "900 K": [885, 687, 488, 289]}, "seebeck_coefficient_with_scattering_by_density_of_states_microvolt_per_K": {"300 K": [795, 597, 398, 201], "600 K": [858, 659, 461, 264], "900 K": [898, 700, 502, 304]}, "conductivity_over_relaxation_time_1e18_per_ohm_m_s": {"300 K": [0.0051, 0.051, 0.51, 4.8], "600 K": [0.0036, 0.036, 0.36, 3.5], "900 K": [0.0028, 0.028, 0.28, 2.7]}, "fermi_level_below_the_valence_band_top_eV": {"300 K": [-0.2, -0.14, -0.08, -0.01], "600 K": [-0.44, -0.32, -0.2, -0.08], "900 K": [-0.69, -0.51, -0.33, -0.15]}, "conductivity_mass_in_electron_masses": {"300 K": [5.6, 5.6, 5.6, 5.8], "600 K": [7.8, 7.8, 7.8, 8.1], "900 K": [10, 10, 10, 10]}, "seebeck_mass_in_electron_masses": {"300 K": [12, 12, 12, 11], "600 K": [8.7, 8.7, 8.7, 8.4], "900 K": [6.9, 6.9, 6.9, 6.7]}, "highest_power_factor_over_relaxation_time_1e10_W_per_m_K2_s": {"300 K": 23, "600 K": 25, "900 K": 22}, "doping_at_that_power_factor_per_cm3": {"300 K": 1e+21, "600 K": 1e+21, "900 K": 1e+21}, "seebeck_coefficient_at_that_power_factor_microvolt_per_K": {"300 K": 219, "600 K": 267, "900 K": 289}, "gap_of_these_bands_eV": 5.32}, "ground_state": {"method": "r²SCAN", "program": "dft", "energy_above_hull_meV_per_atom": 33, "magnetic_order": "none"}, "notes_on_the_results": {"notes": ["The holes are so heavy that they may hop rather than move in bands, which the calculation assumes.", "The bands have a gap of 5.32 eV, against a gap of 5.32 eV without spin–orbit coupling.", "Within 0.3 eV of their top, the valence bands have maxima at X (one valley), at X (3 valleys), at L (4 valleys, 0.12 eV lower), at a point near k = (0.57, 0.55, 0) (12 valleys, 0.22 eV lower) and further off at other points. Here k is in the reciprocal axes of the conventional cell. Valleys with a barrier of under 15 meV between them count as one.", "The highest power factor is sought among the dopings of 10¹⁷ to 10²¹ per cm³ that give the coefficient the carriers' own sign, and leave the Fermi level within 0.5 eV of the gap. At 300, 600 and 900 K it is still rising at one of those limits."]}, "run_times": {"this_property": ["r²SCAN+SOC single point with band energies, 3 runs (14 atoms, 4×4×4 k-mesh): from 5 s (bands at 71 k-points) to 12 s (bands at 16 k-points) on 16 vCPUs, summing to 25 s.", "BoltzTraP2, band interpolation and Boltzmann transport (14 atoms, 7 bands, 88 irreducible k-points): 4 s on 4 vCPUs (AMD EPYC).", "BoltzTraP2, band interpolation and search for valleys (14 atoms, 7 bands, 88 irreducible k-points): 2 s on 4 vCPUs (AMD EPYC).", "Together these used 7.1 vCPU-minutes."]}}